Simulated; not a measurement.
{"formula": "SrZnIn4", "space_group": "Cmcm", "property": "electric field gradients and quadrupole couplings", "method": {"name": "r²SCAN", "program": "dft", "known_error": "In our tests on 74 crystals, 83 quadrupole couplings of various elements lay typically 10% from the measured ones, and within 25% four times in five, though small ones can be far off."}, "notes": ["The gradients are for atoms at rest. Vzz is the tensor's principal value of largest size. A coupling is the size of eQVzz/h, for the isotope's tabulated quadrupole moment Q (Stone, IAEA, INDC(NDS)-0833, 2021). A site's number counts its element's sites in the structure's order.", "Spin–orbit coupling is left out, which can move the gradients at and beside In. In our tests it moved some heavy elements' by next to nothing, and Bi's in Bi₂Se₃ by over half."], "caution": "Some of these results are doubtful; see the notes after them.", "values": {"sites": {"Sr": {"Vzz_1e21_V_per_m2": -1.2, "asymmetry": 0.67, "isotope": "87Sr", "quadrupole_coupling_size_MHz": 8.85, "highest_NQR_line_MHz": 1.42}, "Zn": {"Vzz_1e21_V_per_m2": 0.16, "asymmetry": 0.29, "isotope": "67Zn", "quadrupole_coupling_size_MHz": 0.472, "highest_NQR_line_MHz": 0.139}, "In1": {"Vzz_1e21_V_per_m2": 4.47, "asymmetry": 0.51, "Vzz_axis": "at 46° to its shortest bond (to In)", "isotope": "115In", "quadrupole_coupling_size_MHz": 83.5, "highest_NQR_line_MHz": 13.6}, "In2": {"Vzz_1e21_V_per_m2": 4.96, "asymmetry": 0.74, "Vzz_axis": "along a", "isotope": "115In", "quadrupole_coupling_size_MHz": 92.5, "highest_NQR_line_MHz": 14.7}, "In3": {"Vzz_1e21_V_per_m2": -6.27, "asymmetry": 0.39, "Vzz_axis": "towards a neighbouring In", "isotope": "115In", "quadrupole_coupling_size_MHz": 117, "highest_NQR_line_MHz": 19.3}}}, "structure": {"cell": {"a": 4.594, "b": 17.826, "c": 7.532}, "sites": [["Sr", "4c", 0, 0.3811, 0.25], ["Zn", "4c", 0, 0.7296, 0.25], ["In", "4a", 0, 0, 0], ["In", "4c", 0, 0.5706, 0.25], ["In", "8f", 0, 0.1805, 0.0513]], "relaxed_in": "r²SCAN", "starting_structure": "a calculated one from the Alexandria database"}, "ground_state": {"method": "r²SCAN", "program": "dft", "energy_above_hull_meV_per_atom": 43, "magnetic_order": "none"}, "notes_on_the_results": {"notes": ["At In1, a coarser mesh of k-points changes the gradient by 6%.", "At In2, a coarser mesh of k-points changes the gradient by 6%.", "By Löwdin's projections, In1's p orbital along the axis of Vzz holds 0.56 electrons, and the two across it 0.65 each on average; In2's p orbital along the axis of Vzz holds 0.56 electrons, and the two across it 0.69 each on average; In3's p orbital along the axis of Vzz holds 0.82 electrons, and the two across it 0.72 each on average. These counts move charge from anions to cations, so they compare only between sites with like neighbours, and to about 0.03 electron. In our tests an imbalance of under 0.2 electron followed the gradient poorly.", "At Sr and Zn, a coarser mesh of k-points may change the gradient by up to a quarter, or by 0.04 × 10²¹ V/m² where it is small.", "The remaining notes are on the crystal's structure and ground state.", "The crystal's relaxation began in space group P2_1/m with 12 atoms in the primitive cell, and ended within 0.03 Å of the higher symmetry of space group Cmcm."]}, "run_times": {"this_property": ["r²SCAN single point with electric field gradients, 2 runs (12 atoms): 18 s (330 k-points) and 30 s (672 k-points) on 16 vCPUs (AMD EPYC).", "r²SCAN single point (12 atoms, 330 k-points): 24 s on 16 vCPUs (AMD EPYC).", "Together these used 19 vCPU-minutes."]}}